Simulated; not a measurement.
{"formula": "K3InSe3", "space_group": "C2/m", "property": "spin–orbit splittings at the band edges", "method": {"name": "r²SCAN with spin–orbit coupling", "program": "dft", "known_error": "In our tests on 11 semiconductors with no atom heavier than tellurium, r²SCAN's split-off energies were typically 5% under the measured ones (in Carrier and Wei, arXiv:cond-mat/0403409), while its gaps are usually too narrow, and its spin splittings have had only one test against measurement (Sakano et al., arXiv:1205.3005)."}, "notes": ["The bands, and so the gap, were made self-consistent with spin–orbit coupling, with no atom moved.", "The crystal has an inversion, which with time reversal keeps every level twofold, so no band's spins are split.", "Coordinates of k are in the reciprocal axes of the conventional cell.", "The remaining notes are on the crystal's structure and ground state.", "The gap in r²SCAN+rVV10 is typically 20 to 30% too narrow, by our tests."], "structure": {"cell": {"a": 8.976, "b": 13.615, "c": 7.837, "beta": 99.82}, "sites": [["K", "4g", 0, 0.175, 0], ["K", "4h", 0, 0.2389, 0.5], ["K", "4i", 0.396, 0, 0.1429], ["In", "4i", 0.1815, 0, 0.6475], ["Se", "4i", 0.1053, 0, 0.3068], ["Se", "8j", 0.1933, 0.3449, 0.22]], "relaxed_in": "r²SCAN+rVV10", "starting_structure": "a calculated one from the Open Quantum Materials Database"}, "values": {"r²SCAN_gap_without_the_coupling_eV": 2.46, "r²SCAN_gap_with_the_coupling_eV": 2.42, "valence_top_at": "zone-boundary point k = (0, 1, 0)", "conduction_bottom_at": "Γ", "valence_spin_splitting_meV": 0, "valence_spin_splitting_coefficient_α_eV_Å": 0, "conduction_spin_splitting_meV": 0, "conduction_spin_splitting_coefficient_α_eV_Å": 0}, "ground_state": {"method": "r²SCAN+rVV10", "program": "dft", "energy_above_hull_meV_per_atom": 6, "magnetic_order": "none"}, "notes_on_the_results": {"notes": ["Without the coupling, neither edge is a threefold level that lies clear of the other bands, so no split-off energy is given.", "The remaining notes are on the crystal's structure and ground state.", "The crystal lies 6 meV per atom above another structure of this formula, one built by analogy with a form of Cs₃InO₃, in space group P2_1/c."]}, "run_times": {"this_property": ["r²SCAN single point (14 atoms, 3×3×3 k-mesh): 16 s on 4 vCPUs (Intel Xeon).", "r²SCAN single point (14 atoms, 96 k-points): 25 s on 16 vCPUs (Intel Xeon).", "r²SCAN single point with band energies (14 atoms, 3×3×3 k-mesh, bands at 68 k-points): 23 s on 16 vCPUs (Intel Xeon).", "r²SCAN single point with band energies (14 atoms, 3×3×3 k-mesh, bands at 21 k-points): 28 s on 4 vCPUs (Intel Xeon).", "r²SCAN+SOC single point with band energies (14 atoms, 3×3×3 k-mesh, with a search for the band edges over many further k-points): 34 s on 16 vCPUs (Intel Xeon).", "Together these used 25 vCPU-minutes."]}}